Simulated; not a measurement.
{"formula": "CsLaCoCl6", "space_group": "C2", "property": "Bader charges", "method": {"name": "r²SCAN+U+rVV10 (U = 2.3 eV on Co), with Bader's analysis of the density", "program": "our DFT code", "known_error": "In our tests on over 100 crystals, our DFT code's and VASP's mean charges of an element differed by 0.01 e in the median, and by about 0.3 e at most, in perchlorates, where our DFT code's match a calculation with all the electrons."}, "notes": ["A Bader charge is not an oxidation state: in a salt it's usually smaller, and in an alloy it also counts how the atoms share the space.", "Our own script averages the atoms' charges, and gives any maximum of the density on a bond between two like atoms of a non-metal or metalloid to those atoms.", "The remaining notes are on the crystal's structure and ground state.", "The crystal's structure is within 0.1 Å of space group P312.", "In our tests on five chlorides and bromides, the gap in r²SCAN with a U was up to 1.5 eV too narrow.", "r²SCAN+U+rVV10 can choose the wrong magnetic order, or give one to a crystal that really has none.", "With a U, an order of the d orbitals can distort a crystal far more than it really does."], "caution": "The crystal's structure or ground state is in some doubt; see the notes after the results.", "structure": {"cell": {"a": 6.806, "b": 11.909, "c": 7.592, "beta": 90.13}, "sites": [["Cs", "2a", 0, 0, 0], ["La", "2b", 0, 0.6658, 0.5], ["Co", "2b", 0, 0.334, 0.5], ["Cl", "4c", 0.126, 0.4827, 0.3021], ["Cl", "4c", 0.1548, 0.1929, 0.3059], ["Cl", "4c", 0.2077, 0.8257, 0.3071]], "relaxed_in": "r²SCAN+U+rVV10 (U = 2.3 eV on Co)", "starting_structure": "a calculated one from the Alexandria database"}, "values": {"mean_charges_e": {"Cs": 0.9, "La": 2.13, "Co": 1.29, "Cl": -0.72}, "mean_basin_volumes_Å3": {"Cs": 39.1, "La": 20.9, "Co": 10.7, "Cl": 33.7}}, "ground_state": {"method": "r²SCAN+U+rVV10", "program": "our DFT code", "energy_above_hull_meV_per_atom": 110, "magnetic_order": "ferromagnetic", "kind_of_order_is_decided_in_this_method": false}, "notes_on_the_results": {"notes": ["The basins leave out 11% of the cell, where the density is under 0.001 electrons per bohr³.", "The remaining notes are on the crystal's structure and ground state.", "The crystal's relaxation began in space group P312 with 9 atoms in the primitive cell, and didn't keep that symmetry.", "The magnetic order is undecided, since the lowest states are too close to rank with confidence."]}, "run_times": {"this_property": ["Our DFT code, r²SCAN+U+rVV10 single point with Bader charges (9 atoms, 180 k-points, spin-polarised): 29 s on 16 vCPUs (AMD EPYC)."]}}